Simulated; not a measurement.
{"material": "amorphous SiO₂/largely crystalline HfO₂ with an oxide layer of 75% Sm and 25% Ti", "family": "dipole layers between amorphous silica and largely crystalline hafnia", "design": {"dopant": "Ti", "codopant": "Sm", "share": 75}, "added_cations_1e14_per_cm2": {"Sm": 5.44, "Ti": 1.81}, "method": "Learned potentials made this structure. NEP89 quenched the two films, and PET-MAD relaxed them, and then, with every mass set to 25 u, melted the middle of the stack at 5000 K, held it at 3200 K for 4.5 ps, cooled it to 1400 K in 9 ps and then to 100 K, and relaxed it. r²SCAN in our DFT code at 500 eV (PAW, Γ point, dipole correction) then relaxed it for up to 12 steps, towards 0.12 eV/Å. Atoms tagged 0 stayed where the potentials put them, and those tagged 2 moved as one body. The undoped stacks' and crystalline oxides' values were calculated beforehand in our DFT code, with the same PAW files. A threshold shift is the vacuum step of a blank, which is the same stack with a layer of HfO₂, less this stack's. The learned potential is poor for open 4f shells, so it melted Y in place of Sm, and only the DFT relaxation tells the two apart. There Sm is trivalent, with its 4f electrons held in the core, so their levels are left out of the gap.", "check_against_measurements": "This method missed its check: for six elements, differences between mean shifts were 0.32 V off, where 0.25 was allowed and predicting no change gives 0.44. That supports a large change's direction, and not its size. The other quantities are unchecked. No measured shift was compared for Sm. Measured with Ti alone, in other stacks: about +0.25 V for 1 nm of its oxide (Maeng et al., Applied Physics Letters 96, 082905, 2010).", "limits": "There is no silicon channel, gate metal or fixed charge, and the layer was put at the interface by hand. The potentials have no explicit long-range electrostatics. PET-MAD's energies favour large dipoles more than r²SCAN's do, so it probably exaggerates differences between layers. The slab's free faces can set its gap. The melt's height is fixed by an assumed volume for each oxide, which the added thickness mostly repeats.", "note": "This is one small glass. Its step scatters from glass to glass by 0.6 to 1.2 V, depending on the layer, so only the mean of many is a prediction. A state's shares are as our DFT code divides it among the atoms, and another division would give other shares.", "caution": "Some of these results are doubtful; see the notes after them.", "zero_of_the_shifts": "The blank only adds HfO₂ to HfO₂, which should shift nothing, yet its vacuum step lies 0.26 ± 0.05 V from that of the stack with no layer, for an unknown cause. So the zero of these shifts is unsure by about that much, and those from the blank were mostly more negative than the measured ones.", "threshold_shift_of_all_cells_V": {"mean": -0.375, "standard_error": 0.073, "cells": 128, "mean_from_the_stack_with_no_layer": -0.11}, "r2SCAN": {"vacuum_step_hafnia_less_silica_eV": 0.103, "slab_gap_eV": 3.155, "highest_filled_state_shares": {"O": 0.94, "Si": 0.0, "Hf": 0.06, "Sm": 0.0, "Ti": 0.0}, "lowest_empty_state_shares": {"O": 0.6, "Si": 0.38, "Hf": 0.0, "Sm": 0.01, "Ti": 0.0}, "threshold_shift_V": -1.194, "largest_force_left_eV_per_angstrom": 0.225, "dopants": {"Sm": {"effective_coordination_number": 4.99, "oxygen_bond_angstrom": 2.293, "share_of_its_oxygens_on_Si": 0.6, "share_of_its_oxygens_on_Hf": 0.44}, "Ti": {"effective_coordination_number": 4.47, "oxygen_bond_angstrom": 1.891, "share_of_its_oxygens_on_Si": 0.3, "share_of_its_oxygens_on_Hf": 0.6}}, "Si_O_Si_bridges": 37, "oxygens_on_one_Si": 21, "O_O_bonds": 0}, "structure_from_the_learned_potentials": {"cell_angstrom": [10.5, 10.5, 29.0], "elements": "O O O Si O O Si Si O O O O O O Si O O Si Si O O O Si O O Si Si Si Si O O O Si Si O O O O O O O O O Si O Si O O O O O O Si Si Si O Si O Si O Si O O Si O Si Si O O O O O O O Hf Hf O O O Hf O O O Hf O Hf Hf O O O O Hf O Hf O O Hf O Hf O Hf O O Hf O Hf O O O O O O Hf O O O O Hf Hf Hf O O O O O Hf O Hf O O O Hf Hf Hf O O Hf O Hf O O O O O Sm O O Sm O O O O O Ti Sm Sm O O O O Sm O O Ti Sm", "tags": "010101000100110001111001111100000010100001110011001100111000000011110011212111122111122221111111211112222122122221112211222111121211211221221121111111111111111111111", "positions_angstrom": [[1.491, 1.993, 8.646], [1.44, 2.461, 14.331], [9.067, 2.102, 5.14], [4.039, 8.88, 14.541], [9.126, 8.83, 7.297], [4.798, 8.457, 13.149], [10.117, 4.784, 8.021], [3.852, 3.66, 6.309], [1.049, 8.034, 7.364], [4.123, 8.278, 10.376], [8.272, 7.332, 5.297], [5.706, 0.946, 7.867], [7.425, 2.124, 9.585], [0.601, 10.094, 8.636], [5.2, 6.271, 6.923], [8.322, 10.027, 5.102], [3.523, 3.583, 7.869], [0.77, 0.789, 9.701], [8.534, 7.51, 14.144], [10.346, 4.907, 13.982], [8.311, 9.463, 11.689], [2.605, 4.09, 5.396], [10.39, 8.672, 8.3], [1.817, 0.48, 10.844], [8.273, 9.07, 14.38], [8.557, 2.173, 10.779], [8.117, 8.753, 10.244], [0.44, 6.288, 13.388], [1.323, 4.971, 5.771], [8.034, 4.657, 5.494], [4.728, 7.453, 5.917], [4.507, 6.543, 8.371], [7.152, 0.854, 8.618], [3.943, 8.838, 6.213], [2.133, 6.9, 9.498], [4.949, 4.838, 6.219], [10.45, 5.203, 9.545], [9.481, 3.463, 7.317], [6.614, 1.457, 5.421], [8.233, 0.871, 7.399], [0.058, 4.29, 5.031], [7.364, 9.926, 9.346], [4.823, 1.086, 12.097], [3.525, 7.709, 8.996], [1.112, 4.947, 7.399], [1.286, 8.006, 5.752], [9.222, 3.5, 11.33], [2.241, 4.307, 10.067], [4.82, 10.1, 5.786], [6.773, 6.34, 7.184], [9.801, 1.248, 10.191], [9.612, 8.24, 9.662], [9.26, 3.594, 5.7], [5.319, 1.043, 6.276], [2.267, 3.363, 8.8], [1.175, 6.02, 11.878], [2.69, 3.125, 15.143], [9.29, 6.03, 7.382], [9.034, 8.709, 5.673], [0.013, 8.662, 5.023], [8.076, 6.075, 6.3], [2.578, 8.879, 5.363], [1.52, 6.485, 5.274], [8.101, 0.973, 5.776], [7.15, 7.496, 10.402], [6.522, 5.322, 13.919], [1.332, 5.712, 10.314], [9.686, 7.279, 13.02], [3.565, 8.89, 7.792], [4.25, 2.17, 5.88], [3.79, 7.648, 15.58], [2.707, 9.608, 13.855], [6.895, 5.402, 23.27], [9.965, 4.17, 19.241], [4.183, 5.639, 23.37], [9.176, 2.254, 19.445], [0.484, 2.114, 18.337], [4.178, 10.064, 18.307], [7.707, 4.884, 17.684], [4.3, 1.736, 23.41], [8.207, 0.287, 23.412], [9.9, 0.7, 13.354], [7.58, 3.895, 20.129], [8.68, 8.9, 19.528], [2.534, 3.108, 16.784], [6.965, 7.329, 22.584], [1.401, 3.595, 21.801], [5.262, 7.352, 23.803], [10.481, 3.519, 23.389], [4.487, 7.494, 18.987], [5.391, 2.287, 17.448], [3.984, 5.766, 16.157], [1.611, 10.428, 19.81], [0.806, 0.154, 17.944], [8.294, 1.411, 21.082], [8.921, 6.749, 15.541], [9.558, 9.109, 23.205], [2.295, 4.137, 19.926], [3.885, 5.492, 19.521], [7.127, 9.816, 17.15], [8.79, 4.657, 15.994], [8.024, 8.087, 23.977], [8.31, 6.212, 21.439], [9.173, 5.139, 22.964], [5.69, 1.986, 21.977], [4.154, 0.915, 16.658], [2.714, 2.146, 22.328], [4.893, 5.426, 21.555], [9.458, 0.107, 18.875], [2.329, 5.052, 22.807], [2.978, 0.028, 23.569], [8.482, 9.043, 21.495], [6.385, 3.908, 21.822], [7.849, 2.161, 17.998], [3.31, 9.478, 21.278], [2.208, 0.515, 16.518], [10.256, 6.799, 23.45], [4.173, 8.966, 23.039], [5.925, 9.0, 18.487], [8.201, 0.866, 16.4], [4.63, 3.686, 23.884], [5.491, 0.047, 23.53], [8.018, 3.326, 22.868], [7.651, 4.185, 14.182], [9.834, 7.288, 19.014], [8.617, 5.694, 19.4], [5.133, 3.743, 19.882], [9.384, 1.831, 22.747], [7.753, 1.624, 12.125], [0.205, 0.381, 23.357], [2.482, 5.773, 17.698], [1.277, 3.985, 18.125], [6.827, 0.146, 21.904], [2.881, 8.715, 19.409], [9.15, 2.725, 15.696], [2.876, 7.379, 23.265], [1.687, 0.25, 21.836], [7.282, 7.51, 19.054], [1.293, 6.856, 22.058], [5.798, 8.8, 21.636], [0.294, 1.926, 21.196], [0.105, 5.217, 21.47], [0.835, 8.825, 22.173], [6.864, 10.094, 19.803], [0.686, 7.069, 16.65], [5.604, 4.921, 12.657], [10.041, 10.493, 16.27], [9.667, 2.988, 13.433], [4.042, 2.192, 14.907], [4.786, 10.03, 15.42], [5.782, 5.507, 15.323], [3.054, 4.665, 14.806], [2.379, 6.926, 20.327], [8.268, 0.007, 13.175], [5.608, 7.04, 11.708], [1.082, 0.312, 14.635], [0.053, 5.014, 16.87], [7.174, 6.788, 13.495], [4.986, 5.047, 17.832], [7.263, 1.024, 14.592], [3.546, 10.034, 11.782], [1.523, 8.691, 17.883], [1.246, 7.041, 14.564], [6.185, 3.592, 18.397], [5.804, 2.299, 13.376]]}, "structure_after_r2SCAN": {"cell_angstrom": [10.5, 10.5, 29.0], "elements": "O O O Si O O Si Si O O O O O O Si O O Si Si O O O Si O O Si Si Si Si O O O Si Si O O O O O O O O O Si O Si O O O O O O Si Si Si O Si O Si O Si O O Si O Si Si O O O O O O O Hf Hf O O O Hf O O O Hf O Hf Hf O O O O Hf O Hf O O Hf O Hf O Hf O O Hf O Hf O O O O O O Hf O O O O Hf Hf Hf O O O O O Hf O Hf O O O Hf Hf Hf O O Hf O Hf O O O O O Sm O O Sm O O O O O Ti Sm Sm O O O O Sm O O Ti Sm", "tags": "010101000100110001111001111100000010100001110011001100111000000011110011212111122111122221111111211112222122122221112211222111121211211221221121111111111111111111111", "positions_angstrom": [[1.491, 1.993, 8.646], [1.691, 2.195, 13.987], [9.067, 2.102, 5.14], [4.512, 8.663, 14.38], [9.126, 8.83, 7.297], [5.283, 8.596, 12.937], [10.117, 4.784, 8.021], [3.852, 3.66, 6.309], [1.049, 8.034, 7.364], [4.158, 8.256, 10.33], [8.272, 7.332, 5.297], [5.706, 0.946, 7.867], [7.452, 2.136, 9.546], [0.678, 10.067, 8.586], [5.2, 6.271, 6.923], [8.322, 10.027, 5.102], [3.523, 3.583, 7.869], [0.814, 0.745, 9.668], [8.581, 7.423, 14.06], [10.718, 4.906, 13.908], [8.173, 9.325, 11.657], [2.605, 4.09, 5.396], [10.39, 8.672, 8.3], [1.848, 0.487, 10.835], [8.448, 8.991, 14.311], [8.653, 2.139, 10.664], [8.114, 8.717, 10.169], [0.518, 6.355, 13.264], [1.323, 4.971, 5.771], [8.034, 4.657, 5.494], [4.728, 7.453, 5.917], [4.507, 6.543, 8.371], [7.152, 0.854, 8.618], [3.943, 8.838, 6.213], [2.144, 6.909, 9.418], [4.949, 4.838, 6.219], [10.461, 5.264, 9.521], [9.481, 3.463, 7.317], [6.614, 1.457, 5.421], [8.233, 0.871, 7.399], [0.058, 4.29, 5.031], [7.364, 9.921, 9.316], [5.023, 1.308, 11.658], [3.53, 7.712, 8.971], [1.112, 4.947, 7.399], [1.286, 8.006, 5.752], [9.412, 3.458, 11.07], [2.244, 4.318, 10.054], [4.82, 10.1, 5.786], [6.773, 6.34, 7.184], [9.804, 1.109, 10.093], [9.656, 8.279, 9.677], [9.26, 3.594, 5.7], [5.319, 1.043, 6.276], [2.291, 3.339, 8.82], [1.282, 6.117, 11.789], [2.938, 2.945, 14.705], [9.29, 6.03, 7.382], [9.034, 8.709, 5.673], [0.013, 8.662, 5.023], [8.076, 6.075, 6.3], [2.578, 8.879, 5.363], [1.52, 6.485, 5.274], [8.101, 0.973, 5.776], [7.218, 7.402, 10.112], [6.778, 5.155, 13.742], [1.357, 5.741, 10.249], [9.605, 7.072, 12.844], [3.565, 8.89, 7.792], [4.25, 2.17, 5.88], [4.207, 7.213, 15.047], [3.208, 9.518, 13.84], [7.159, 5.43, 22.96], [10.235, 4.249, 18.927], [4.447, 5.667, 23.06], [9.45, 2.336, 19.186], [0.76, 2.203, 17.971], [4.495, 10.052, 18.097], [7.911, 4.818, 17.406], [4.564, 1.764, 23.1], [8.471, 0.316, 23.102], [10.024, 0.513, 13.187], [7.87, 3.912, 19.827], [8.853, 9.017, 19.124], [2.816, 3.409, 16.292], [7.228, 7.358, 22.274], [1.665, 3.623, 21.491], [5.525, 7.38, 23.493], [10.745, 3.547, 23.08], [4.757, 7.472, 18.691], [5.594, 2.193, 17.167], [4.069, 5.354, 15.783], [1.981, 10.529, 19.518], [1.127, 0.245, 17.733], [8.53, 1.455, 20.776], [9.023, 6.647, 15.412], [9.821, 9.138, 22.896], [2.573, 4.157, 19.615], [4.145, 5.509, 19.22], [7.824, 9.566, 17.141], [9.064, 4.55, 15.786], [8.287, 8.116, 23.667], [8.574, 6.24, 21.129], [9.437, 5.167, 22.654], [5.954, 2.014, 21.667], [4.474, 0.749, 16.392], [2.978, 2.174, 22.018], [5.157, 5.454, 21.246], [9.815, 0.211, 18.723], [2.593, 5.08, 22.497], [3.242, 0.056, 23.26], [8.746, 9.071, 21.185], [6.649, 3.936, 21.512], [8.104, 2.099, 17.735], [3.567, 9.498, 20.991], [2.51, 0.648, 16.288], [10.52, 6.827, 23.14], [4.436, 8.994, 22.73], [6.186, 8.883, 18.137], [8.532, 0.797, 16.219], [4.894, 3.714, 23.575], [5.755, 0.075, 23.22], [8.282, 3.354, 22.558], [8.081, 4.214, 13.902], [10.009, 7.367, 18.595], [8.799, 5.759, 19.122], [5.421, 3.746, 19.589], [9.648, 1.859, 22.437], [7.955, 1.607, 12.052], [0.469, 0.41, 23.047], [2.72, 5.818, 17.388], [1.525, 4.057, 17.836], [7.091, 0.174, 21.594], [3.187, 8.742, 19.148], [9.449, 2.593, 15.461], [3.14, 7.408, 22.956], [1.95, 0.278, 21.526], [7.47, 7.417, 18.866], [1.557, 6.885, 21.748], [6.062, 8.828, 21.327], [0.534, 1.982, 20.859], [0.371, 5.249, 21.154], [1.099, 8.854, 21.863], [7.037, 10.065, 19.474], [0.755, 7.201, 16.531], [5.991, 4.759, 12.382], [10.345, 10.333, 16.126], [10.051, 2.917, 13.194], [4.243, 1.912, 14.63], [5.239, 9.588, 15.532], [5.917, 4.847, 15.052], [3.386, 4.382, 14.099], [2.64, 6.941, 20.01], [8.353, -0.069, 13.11], [5.733, 6.926, 11.543], [1.291, -0.046, 14.415], [0.293, 5.028, 16.594], [7.15, 6.744, 13.55], [5.154, 4.945, 17.509], [7.406, 0.914, 14.516], [3.793, 10.125, 11.664], [1.874, 8.793, 17.609], [1.228, 7.377, 14.298], [6.412, 3.552, 18.084], [5.985, 2.413, 13.144]]}, "notes_on_the_results": {"known_limit": "Where our DFT code holds a lanthanide's 4f shell in the core, it uses pslibrary's PAW files with an added f projector. That projector was set by agreement with VASP, so a repeat in VASP isn't wholly independent. "}, "run_times": ["melt and quench of 2 cells with the learned potential PET-MAD, 64 runs (165 atoms): 2,816 to 5,030 s each on 4 vCPUs (AMD EPYC, Intel Xeon).", "r²SCAN relaxation in our DFT code, 128 runs (165 atoms): 167 to 1,316 s each on 16 vCPUs (AMD EPYC, Intel Xeon).", "HSE06 single point in our DFT code, 4 runs (165 atoms): 504 to 948 s each on 16 vCPUs (AMD EPYC, Intel Xeon)."]}